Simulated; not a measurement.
{"formula": "La8Ga2Ti2O19", "space_group": "Pm", "property": "orbital make-up of the electronic states", "method": {"name": "r²SCAN, with Löwdin's projections of the states", "program": "our DFT code", "known_error": "In our tests on 61 crystals, our DFT code and VASP agreed within 0.05 eV on a centre and 1 point on a share nine times in ten, but another choice of orbitals often changes a share by 10 to 60% of itself, and typically moves a centre by 0.1 eV, or by 0.3 for an early metal's d and 0.7 for a metal's p."}, "notes": ["Our DFT code projects the states on free atoms' orbitals, made orthogonal by Löwdin's method, and our own script averages over energy, so counts and shares are approximate.", "A shell's centre is the mean energy of the middle 80% of its filled states, over all its element's atoms, and its marks are the means around their 10% and 90% points. Its count includes its share of the bonds, so a formally empty shell has one too.", "What a shell has below the lowest energy that is counted, as in the 2s bands of N, O and F, is left out, so its count can be short.", "Energies are from the valence-band top, and states are counted down to −12 eV, or −17 for Ga 4s. A shell may have gaps between its marks, so its centre is a mean and needn't be a level. Weight in a distant band can pull a mark far out, and the centre too.", "The shares of the highest filled and the lowest empty state are means over any states that are degenerate with them. Those within 0.3 eV can differ, since a flatter band nearby can outweigh that state.", "The rest of the states lies in shells that aren't named, such as most elements' outer s, or in no orbital, as between the atoms. At the lowest empty state it is so large that the named shells are a poor description. Most metals' empty p shells aren't projected on, so their neighbours' counts and shares take in part of that weight.", "The d shell of La is wide enough to take in part of the neighbours' states, so its weight in the filled states can be too high.", "The f shell of La is empty in the free atom, so its count is mixed in from other states, and its weight in the filled states depends much on the projection.", "r²SCAN puts the empty f levels of La too low, so their share of the lowest empty states can be too high.", "The remaining notes are on the crystal's structure and ground state.", "In a wide-gap oxide of Ti, V, Nb, Ta, Mo or W, the gap in r²SCAN is typically 0 to 15% below the measured edge of absorption, by our tests."], "values": {"filled_shells": {"La 5d": {"electrons_per_atom": 1.1, "centre_eV": -2.22, "lower_mark_eV": -3.5, "upper_mark_eV": -0.9}, "La 4f": {"electrons_per_atom": 0.2, "centre_eV": -1.24, "lower_mark_eV": -2.8, "upper_mark_eV": -0.4}, "Ga 4s": {"electrons_per_atom": 0.5, "centre_eV": -5.16, "lower_mark_eV": -7.5, "upper_mark_eV": -3.8}, "Ga 4p": {"electrons_per_atom": 0.8, "centre_eV": -2.89, "lower_mark_eV": -3.6, "upper_mark_eV": -1.7}, "Ti 3d": {"electrons_per_atom": 2.0, "centre_eV": -2.97, "lower_mark_eV": -3.6, "upper_mark_eV": -1.7}, "O 2p": {"electrons_per_atom": 4.8, "centre_eV": -1.82, "lower_mark_eV": -3.4, "upper_mark_eV": -0.5}}, "shares_within_0.3_eV_of_the_valence_band_top_percent": {"O 2p": 90, "La 5d": 4, "La 4f": 2, "the rest": 4}, "shares_within_0.3_eV_of_the_conduction_band_bottom_percent": {"O 2p": 22, "Ga 4p": 18, "Ga 4s": 14, "La 5d": 13, "La 4f": 3, "Ti 3d": 3, "the rest": 27}, "shares_of_the_highest_filled_state_percent": {"O 2p": 90, "La 5d": 3, "La 4f": 2, "the rest": 5}, "shares_of_the_lowest_empty_state_percent": {"Ga 4s": 20, "O 2p": 19, "La 5d": 11, "La 4f": 1, "the rest": 48}}, "structure": {"cell": {"a": 11.141, "b": 3.933, "c": 11.288, "beta": 90.16}, "sites": [["La", "1a", 0, 0, 0], ["La", "1a", 0.0433, 0, 0.6577], ["La", "1a", 0.4948, 0, 0.9243], ["La", "1a", 0.5369, 0, 0.2776], ["La", "1b", 0.2816, 0.5, 0.131], ["La", "1b", 0.321, 0.5, 0.5148], ["La", "1b", 0.7726, 0.5, 0.7821], ["La", "1b", 0.8039, 0.5, 0.4324], ["Ga", "1a", 0.0859, 0, 0.3415], ["Ga", "1b", 0.2056, 0.5, 0.845], ["Ti", "1a", 0.5993, 0, 0.5924], ["Ti", "1b", 0.7045, 0.5, 0.0865], ["O", "1a", 0.1405, 0, 0.1951], ["O", "1a", 0.1556, 0, 0.8406], ["O", "1a", 0.1865, 0, 0.4658], ["O", "1a", 0.3999, 0, 0.113], ["O", "1a", 0.4411, 0, 0.5583], ["O", "1a", 0.637, 0, 0.7518], ["O", "1a", 0.6613, 0, 0.0925], ["O", "1a", 0.6822, 0, 0.4478], ["O", "1a", 0.8955, 0, 0.8174], ["O", "1a", 0.9332, 0, 0.3822], ["O", "1b", 0.1173, 0.5, 0.9941], ["O", "1b", 0.1847, 0.5, 0.6765], ["O", "1b", 0.3598, 0.5, 0.9086], ["O", "1b", 0.3992, 0.5, 0.3207], ["O", "1b", 0.6193, 0.5, 0.9433], ["O", "1b", 0.6377, 0.5, 0.5937], ["O", "1b", 0.6674, 0.5, 0.2517], ["O", "1b", 0.8574, 0.5, 0.041], ["O", "1b", 0.9134, 0.5, 0.6138]], "relaxed_in": "r²SCAN", "starting_structure": "a calculated one from the Materials Project"}, "ground_state": {"method": "r²SCAN", "program": "our DFT code", "energy_above_hull_meV_per_atom": 52, "magnetic_order": "none"}, "run_times": {"this_property": ["Our DFT code, r²SCAN single point with density of states (31 atoms, 63 k-points, 350-point k-mesh for the density of states): 2.5 min on 16 vCPUs (AMD EPYC)."]}}